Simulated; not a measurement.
{"material": "amorphous SiO₂/largely crystalline HfO₂ with an oxide layer of 75% Ge and 25% Nb", "family": "dipole layers between amorphous silica and largely crystalline hafnia", "design": {"dopant": "Nb", "codopant": "Ge", "share": 75}, "added_cations_1e14_per_cm2": {"Ge": 5.44, "Nb": 1.81}, "method": "Learned potentials made this structure. NEP89 quenched the two films, and PET-MAD relaxed them, and then, with every mass set to 25 u, melted the middle of the stack at 5000 K, held it at 3200 K for 4.5 ps, cooled it to 1400 K in 9 ps and then to 100 K, and relaxed it. r²SCAN at 500 eV (PAW, Γ point, dipole correction) then relaxed it for up to 12 steps, towards 0.12 eV/Å. Atoms tagged 0 stayed where the potentials put them, and those tagged 2 moved as one body. The undoped stacks' and crystalline oxides' values were calculated beforehand in the DFT code, with the same PAW files. A threshold shift is the vacuum step of a blank, which is the same stack with a layer of HfO₂, less this stack's.", "check_against_measurements": "This method missed its check: for six elements, differences between mean shifts were 0.32 V off, where 0.25 was allowed and predicting no change gives 0.44. That supports a large change's direction, and not its size. The other quantities are unchecked. No measured shift was compared for Ge. No measured shift was compared for Nb.", "limits": "There is no silicon channel, gate metal or fixed charge, and the layer was put at the interface by hand. The potentials have no explicit long-range electrostatics. PET-MAD's energies favour large dipoles more than r²SCAN's do, so it probably exaggerates differences between layers. The slab's free faces can set its gap. The melt's height is fixed by an assumed volume for each oxide, which the added thickness mostly repeats.", "note": "This is one small glass. Its step scatters from glass to glass by 0.6 to 1.2 V, depending on the layer, so only the mean of many is a prediction. A state's shares are as the DFT code divides it among the atoms, and another division would give other shares.", "zero_of_the_shifts": "The blank only adds HfO₂ to HfO₂, which should shift nothing, yet its vacuum step lies 0.26 ± 0.05 V from that of the stack with no layer, for an unknown cause. So the zero of these shifts is unsure by about that much, and those from the blank were mostly more negative than the measured ones. This layer's mean shift is negative from the blank and positive from the stack with no layer, so the calculation doesn't show which way it moves a threshold.", "threshold_shift_of_all_cells_V": {"mean": -0.084, "standard_error": 0.078, "cells": 128, "mean_from_the_stack_with_no_layer": 0.18}, "r2SCAN": {"vacuum_step_hafnia_less_silica_eV": -2.062, "slab_gap_eV": 3.582, "highest_filled_state_shares": {"O": 0.94, "Si": 0.0, "Hf": 0.04, "Ge": 0.01, "Nb": 0.0}, "lowest_empty_state_shares": {"O": 0.43, "Si": 0.01, "Hf": 0.02, "Ge": 0.12, "Nb": 0.42}, "threshold_shift_V": 0.418, "largest_force_left_eV_per_angstrom": 0.071, "dopants": {"Ge": {"effective_coordination_number": 3.99, "oxygen_bond_angstrom": 1.759, "share_of_its_oxygens_on_Si": 0.37, "share_of_its_oxygens_on_Hf": 0.32}, "Nb": {"effective_coordination_number": 4.16, "oxygen_bond_angstrom": 1.881, "share_of_its_oxygens_on_Si": 0.38, "share_of_its_oxygens_on_Hf": 0.25}}, "Si_O_Si_bridges": 42, "oxygens_on_one_Si": 12, "O_O_bonds": 0}, "structure_from_the_learned_potentials": {"cell_angstrom": [10.5, 10.5, 29.0], "elements": "O O O O O O Si Si Si O O O Si O Si Si Si Si O O O O O Si O O O Si O O Si O O O Si O O O Si O O Si O O O O O Si Si O Si O O O O O Si O O Si O Si O Si Si Si O O Si O O O O Hf Hf O Hf Hf O O Hf O O O Hf O O O O O O O Hf O Hf O O O O O Hf Hf O O O Hf Hf Hf O Hf O Hf O O O Hf O Hf O O O O O Hf O O O O O Hf O O Hf O Hf O O O Hf O O Hf Hf O Ge O O O O O Ge Ge O O O O Nb O Ge Ge O O Ge Nb O O O O O", "tags": "1100110000001101000110000111010110110110110000010000101110000101010101111222211212222121212221212122212221121111211212122121111222121111111122121111111111111111111111111", "positions_angstrom": [[10.035, 4.632, 15.096], [3.054, 4.916, 10.152], [2.245, 6.961, 5.883], [9.739, 0.756, 5.096], [9.769, 1.647, 9.668], [7.748, 10.208, 9.366], [4.377, 3.445, 6.664], [8.325, 4.834, 6.445], [2.793, 5.748, 6.811], [3.972, 4.904, 6.032], [1.731, 2.239, 8.735], [9.006, 8.667, 5.424], [5.009, 10.33, 12.074], [1.615, 9.142, 11.904], [6.05, 4.673, 8.673], [8.602, 0.713, 10.339], [5.438, 9.182, 6.501], [8.047, 7.608, 6.221], [8.058, 1.578, 6.867], [1.337, 1.279, 11.395], [3.394, 7.378, 10.767], [2.16, 9.079, 7.634], [0.265, 2.458, 6.673], [9.608, 6.411, 8.456], [4.755, 3.789, 8.225], [7.062, 3.947, 9.72], [8.814, 6.576, 16.471], [0.128, 9.313, 11.266], [3.973, 8.956, 5.825], [5.409, 3.463, 11.61], [6.451, 1.424, 6.745], [7.398, 1.633, 10.931], [2.69, 3.722, 12.412], [10.213, 9.863, 7.304], [10.037, 6.339, 11.513], [4.679, 3.176, 14.403], [1.187, 9.284, 5.226], [5.424, 5.968, 9.47], [0.754, 4.663, 16.187], [9.506, 5.06, 7.557], [9.449, 6.0, 10.026], [1.926, 4.542, 11.226], [5.422, 9.258, 8.144], [1.712, 4.614, 7.283], [3.032, 2.526, 6.551], [6.487, 8.022, 6.094], [5.645, 2.652, 6.033], [3.817, 6.25, 9.649], [9.346, 2.083, 6.007], [3.34, 6.514, 8.124], [2.411, 8.58, 6.098], [6.914, 4.845, 7.292], [6.378, 10.206, 12.971], [8.411, 7.38, 7.83], [0.494, 9.528, 9.71], [9.405, 10.382, 11.494], [0.774, 2.131, 10.081], [0.404, 7.352, 8.227], [8.251, 6.157, 5.508], [1.647, 2.975, 7.305], [6.047, 0.08, 5.941], [2.869, 8.146, 12.123], [5.942, 1.275, 8.278], [6.92, 3.172, 11.131], [10.173, 9.781, 5.683], [6.124, 10.366, 9.109], [8.738, 3.546, 5.523], [5.34, 10.227, 10.502], [0.667, 8.96, 8.247], [4.212, 1.193, 12.324], [2.46, 7.22, 13.431], [4.122, 9.066, 12.564], [3.37, 1.143, 19.423], [2.05, 4.547, 22.371], [9.047, 4.541, 22.377], [0.298, 0.406, 22.08], [0.303, 7.131, 23.472], [7.246, 8.867, 19.683], [5.416, 9.73, 20.23], [7.301, 5.656, 22.092], [7.857, 1.104, 16.836], [7.301, 0.407, 22.086], [5.552, 5.987, 23.904], [0.282, 3.128, 21.888], [3.799, 1.878, 23.472], [7.001, 10.141, 18.113], [2.048, 0.738, 23.889], [4.154, 3.777, 17.876], [5.547, 3.175, 23.857], [2.081, 9.338, 20.134], [2.058, 8.431, 23.836], [3.817, 8.38, 21.884], [0.294, 1.879, 23.471], [9.316, 5.809, 12.871], [3.808, 7.133, 23.472], [0.018, 4.43, 17.659], [9.054, 8.428, 23.849], [3.148, 0.85, 16.983], [2.054, 5.991, 23.895], [2.041, 3.177, 23.838], [5.553, 9.792, 22.368], [0.064, 8.276, 19.694], [9.05, 0.733, 23.897], [3.802, 0.407, 22.078], [5.558, 8.429, 23.847], [7.206, 3.34, 19.655], [5.06, 0.521, 18.252], [5.553, 4.542, 22.38], [5.387, 9.268, 15.473], [3.897, 3.033, 19.764], [2.143, 4.087, 20.209], [5.078, 5.647, 18.333], [5.544, 0.732, 23.895], [9.041, 4.296, 20.147], [0.166, 6.336, 19.386], [7.297, 1.879, 23.479], [5.813, 1.504, 16.699], [9.049, 9.792, 22.37], [1.432, 6.127, 15.959], [9.056, 5.985, 23.901], [3.807, 3.128, 21.891], [1.892, 3.563, 16.1], [3.805, 5.655, 22.087], [1.773, 0.236, 18.393], [0.688, 1.748, 19.006], [5.431, 4.427, 20.23], [7.122, 4.94, 18.358], [9.04, 3.176, 23.855], [7.295, 3.126, 21.894], [2.051, 9.797, 22.364], [9.067, 9.622, 20.31], [0.299, 5.653, 22.086], [3.94, 8.188, 19.82], [5.742, 1.958, 19.547], [0.38, 3.555, 19.566], [8.596, 7.635, 18.912], [9.93, 0.472, 16.551], [7.315, 7.637, 14.014], [3.502, 2.484, 15.866], [5.846, 7.331, 19.382], [0.297, 8.378, 21.887], [7.305, 7.133, 23.479], [8.992, 5.819, 18.322], [7.307, 8.377, 21.889], [4.225, 2.885, 12.764], [7.92, 3.623, 12.316], [0.658, 9.134, 18.057], [10.402, 2.698, 13.292], [4.102, 9.122, 17.967], [7.514, 4.912, 14.674], [6.724, 9.233, 14.359], [1.148, 1.468, 13.184], [9.892, 7.934, 11.629], [0.268, 0.037, 13.757], [4.86, 6.674, 16.612], [8.173, 2.228, 15.07], [8.557, 6.359, 14.654], [8.11, 9.942, 15.197], [4.271, 8.276, 16.387], [1.607, 7.524, 14.942], [2.471, 1.654, 14.268], [0.728, 3.659, 10.6], [9.951, 9.939, 15.17], [8.83, 3.467, 13.949], [8.248, 2.313, 18.311], [1.095, 5.882, 11.626], [2.667, 8.611, 15.78], [10.433, 8.199, 14.905], [3.441, 6.455, 19.141]]}, "structure_after_r2SCAN": {"cell_angstrom": [10.5, 10.5, 29.0], "elements": "O O O O O O Si Si Si O O O Si O Si Si Si Si O O O O O Si O O O Si O O Si O O O Si O O O Si O O Si O O O O O Si Si O Si O O O O O Si O O Si O Si O Si Si Si O O Si O O O O Hf Hf O Hf Hf O O Hf O O O Hf O O O O O O O Hf O Hf O O O O O Hf Hf O O O Hf Hf Hf O Hf O Hf O O O Hf O Hf O O O O O Hf O O O O O Hf O O Hf O Hf O O O Hf O O Hf Hf O Ge O O O O O Ge Ge O O O O Nb O Ge Ge O O Ge Nb O O O O O", "tags": "1100110000001101000110000111010110110110110000010000101110000101010101111222211212222121212221212122212221121111211212122121111222121111111122121111111111111111111111111", "positions_angstrom": [[10.188, 5.104, 14.92], [3.053, 4.98, 10.115], [2.245, 6.961, 5.883], [9.739, 0.756, 5.096], [9.751, 1.675, 9.618], [7.75, 10.222, 9.386], [4.377, 3.445, 6.664], [8.325, 4.834, 6.445], [2.793, 5.748, 6.811], [3.972, 4.904, 6.032], [1.731, 2.239, 8.735], [9.006, 8.667, 5.424], [5.021, 10.404, 12.039], [1.711, 9.269, 11.871], [6.05, 4.673, 8.673], [8.609, 0.748, 10.335], [5.438, 9.182, 6.501], [8.047, 7.608, 6.221], [8.058, 1.578, 6.867], [1.322, 1.421, 11.341], [3.44, 7.443, 10.735], [2.16, 9.079, 7.634], [0.265, 2.458, 6.673], [9.608, 6.411, 8.456], [4.755, 3.789, 8.225], [7.062, 3.966, 9.721], [8.969, 6.974, 16.356], [0.202, 9.412, 11.267], [3.973, 8.956, 5.825], [5.308, 3.371, 11.498], [6.451, 1.424, 6.745], [7.435, 1.685, 10.935], [2.609, 3.754, 12.282], [10.213, 9.863, 7.304], [10.041, 6.438, 11.477], [4.796, 3.469, 14.215], [1.187, 9.284, 5.226], [5.442, 5.986, 9.456], [0.844, 5.078, 16.069], [9.506, 5.06, 7.557], [9.411, 6.081, 10.026], [1.876, 4.612, 11.122], [5.422, 9.258, 8.144], [1.712, 4.614, 7.283], [3.032, 2.526, 6.551], [6.487, 8.022, 6.094], [5.645, 2.652, 6.033], [3.846, 6.294, 9.634], [9.346, 2.083, 6.007], [3.34, 6.514, 8.124], [2.411, 8.58, 6.098], [6.914, 4.845, 7.292], [6.418, 10.473, 12.891], [8.411, 7.38, 7.83], [0.518, 9.561, 9.698], [9.447, 10.447, 11.492], [0.734, 2.209, 10.026], [0.404, 7.352, 8.227], [8.251, 6.157, 5.508], [1.647, 2.975, 7.305], [6.047, 0.08, 5.941], [2.943, 8.236, 12.082], [5.942, 1.275, 8.278], [6.854, 3.187, 11.121], [10.173, 9.781, 5.683], [6.131, 10.37, 9.099], [8.738, 3.546, 5.523], [5.33, 10.259, 10.476], [0.667, 8.96, 8.247], [4.114, 1.188, 12.273], [2.475, 7.312, 13.372], [4.238, 9.082, 12.567], [3.468, 1.59, 19.11], [2.079, 5.02, 22.085], [9.076, 5.014, 22.091], [0.328, 0.878, 21.794], [0.333, 7.603, 23.187], [7.32, 9.299, 19.44], [5.468, 10.169, 19.951], [7.331, 6.129, 21.806], [8.1, 1.552, 16.761], [7.331, 0.88, 21.8], [5.582, 6.46, 23.618], [0.312, 3.6, 21.602], [3.829, 2.35, 23.186], [7.136, 10.564, 17.893], [2.078, 1.21, 23.604], [4.245, 4.198, 17.573], [5.576, 3.648, 23.571], [2.135, 9.8, 19.859], [2.088, 8.903, 23.55], [3.847, 8.852, 21.598], [0.324, 2.352, 23.186], [9.231, 5.893, 12.768], [3.838, 7.605, 23.186], [0.086, 4.791, 17.52], [9.083, 8.901, 23.564], [3.393, 1.298, 16.688], [2.084, 6.464, 23.61], [2.071, 3.65, 23.552], [5.583, 10.265, 22.082], [0.136, 8.772, 19.403], [9.079, 1.205, 23.611], [3.832, 0.88, 21.792], [5.588, 8.902, 23.561], [7.263, 3.788, 19.415], [5.208, 0.967, 18.008], [5.582, 5.014, 22.094], [5.562, 9.776, 15.478], [3.918, 3.472, 19.488], [2.11, 4.403, 19.88], [5.184, 6.106, 18.072], [5.574, 1.205, 23.609], [9.092, 4.784, 19.926], [0.286, 6.859, 19.172], [7.327, 2.351, 23.193], [6.111, 2.037, 16.602], [9.078, 10.264, 22.084], [1.551, 6.549, 15.997], [9.086, 6.458, 23.615], [3.837, 3.601, 21.605], [1.949, 3.954, 15.918], [3.835, 6.127, 21.801], [1.942, 0.574, 18.026], [0.8, 1.974, 18.778], [5.453, 4.883, 19.952], [7.204, 5.351, 18.114], [9.07, 3.648, 23.569], [7.325, 3.598, 21.608], [2.081, 10.269, 22.078], [9.115, 10.123, 20.03], [0.329, 6.126, 21.8], [3.986, 8.605, 19.551], [5.808, 2.41, 19.329], [0.342, 3.734, 19.342], [8.662, 8.064, 18.708], [10.158, 0.839, 16.443], [7.408, 8.022, 14.005], [3.677, 3.039, 15.78], [5.898, 7.784, 19.086], [0.327, 8.851, 21.601], [7.335, 7.605, 23.193], [9.128, 6.235, 18.209], [7.337, 8.85, 21.603], [4.117, 2.884, 12.722], [7.78, 3.71, 12.346], [0.858, 9.438, 17.72], [10.471, 3.032, 13.149], [4.059, 9.583, 17.738], [7.582, 5.258, 14.678], [6.867, 9.632, 14.319], [1.254, 1.824, 13.089], [9.987, 8.027, 11.67], [0.438, 0.376, 13.693], [4.892, 7.143, 16.365], [8.439, 2.685, 15.079], [8.622, 6.686, 14.58], [8.268, 10.392, 15.083], [4.321, 8.751, 16.158], [1.676, 7.842, 14.845], [2.634, 2.07, 14.104], [0.67, 3.77, 10.449], [10.099, 10.28, 15.075], [8.933, 3.849, 13.8], [8.539, 2.712, 18.304], [1.08, 5.943, 11.588], [2.758, 9.066, 15.456], [10.518, 8.531, 14.758], [3.534, 6.85, 18.91]]}, "run_times": ["melt and quench of 2 cells with the learned potential PET-MAD, 64 runs (169 atoms): 3,325 to 6,371 s each on 4 vCPUs (AMD EPYC, Intel Xeon).", "r²SCAN relaxation, 128 runs (169 atoms): 109 to 1,990 s each on 16 vCPUs (AMD EPYC, Intel Xeon).", "HSE06 single point, 4 runs (169 atoms): 419 to 728 s each on 16 vCPUs (AMD EPYC, Intel Xeon)."]}